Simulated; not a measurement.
{"formula": "Ni3Ir", "space_group": "C2/m", "property": "magnetic moments under pressure", "method": {"name": "r²SCAN, from cells of slightly less and more volume with the shape and atoms relaxed, at 0 K", "program": "dft", "known_error": "In our tests of r²SCAN on three strongly magnetic metals, the net moment's fall with pressure was within 12% of the measured one in two of them, but three times too small in YFe₂, and in 29 crystals whose d ln m/d ln V was 1 or more, another meta-GGA found no magnetic order in half, and typically differed by a factor of two in the rest."}, "notes": ["The values leave out spin–orbit coupling.", "The remaining notes are on the crystal's structure and ground state.", "r²SCAN can give a metal moments that are too large, or that the real one lacks, and can choose the wrong order."], "values": {"log_moment_slope_with_log_volume": 1.41, "hydrostatic_bulk_modulus_GPa": 244}, "structure": {"cell": {"a": 8.431, "b": 2.576, "c": 4.366, "beta": 100.57}, "sites": [["Ni", "2a", 0, 0, 0], ["Ni", "4i", 0.251, 0, 0.7544], ["Ir", "2d", 0, 0.5, 0.5]], "relaxed_in": "r²SCAN", "starting_structure": "a calculated one from the Alexandria database"}, "ground_state": {"method": "r²SCAN", "program": "dft", "energy_above_hull_meV_per_atom": 20, "magnetic_order": "ferromagnetic"}, "notes_on_the_results": {"notes": ["With 2% less and more volume (steps of 0.02 in ln V), and the shape and atoms relaxed, in the same magnetic order, the pressure changes by +5.13 and −4.65 GPa, which is a bulk modulus of 244 GPa. Each 1% of volume changes a by 0.34%, b by 0.30% and c by 0.34%, and the angles too.", "The integral of the spin density's size, which is 0.81 μB per atom, changes by −2.85% when squeezed and by +2.78% when stretched, so d ln m/d ln V is 1.41. The net moment changes by −0.070 and +0.067 μB per formula unit.", "The remaining notes are on the crystal's structure and ground state.", "Another structure of this formula, one from Alexandria in space group Pnma, lies 6 meV per atom below the crystal."]}, "run_times": {"this_property": ["r²SCAN relaxation in a fixed cell, 9 runs (4 atoms, 5,184 k-points, spin-polarised): from 38 s (1 step) to 61 s (3 steps) on 16 vCPUs (AMD EPYC), summing to 7.2 min."]}}